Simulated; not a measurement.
{"formula": "Ti3Pd4In", "space_group": "Pmma", "property": "magnetic ground state among collinear orders", "method": {"name": "r²SCAN", "program": "dft", "known_error": "On metals with no moment on V to Ni or in an f shell in our tests, it told rightly whether a magnet has a net moment or is an antiferromagnet in 4 of 7, gave moments to 7 of 18 that have no magnetic order, and made weak magnets' moments several times too large. Its competing phases and elements may have used any of our builds. Put on one zero, their energies agreed within 0.13 meV per atom in nine of ten, but about one magnetic run in fifty ended in another state."}, "notes": ["The moments are spins alone, and a site's is that within a sphere whose radius is about 0.4 of its atom's shortest bond.", "A label such as Ti1 counts that element's sites, in the structure's order.", "The polarisation is averaged over about 0.1 eV.", "r²SCAN can give a metal moments that are too large, or that the real one lacks, and can choose the wrong order."], "caution": "Some of these results are doubtful; see the notes after them.", "values": {"magnetic_order": "ferromagnetic", "kind_of_order_is_decided_in_this_method": false, "net_moment_μB_per_formula_unit": 2.67, "magnetisation_T": 0.24, "site_moments_μB": {"Ti1": 0.5, "Ti2": 0.82, "Ti3": 0.66, "Pd1": 0.05, "Pd2": 0.04}, "spin_polarisation_at_fermi_level_percent": 33, "list_of_orders": [{"order": "parallel spins", "energy_meV_per_magnetic_atom": 0}, {"order": "spins opposed in none of the Ti2–Ti3 pairs at 2.91 Å, all of the Ti1–Ti2 pairs at 3.68 Å and none of the Ti1–Ti1 pairs at 5.81 Å", "energy_meV_per_magnetic_atom": 2.1}, {"order": "spins opposed in half of the Ti2–Ti3 pairs at 2.91 Å, all of the Ti1–Ti2 pairs at 3.68 Å and all of the Ti1–Ti1 pairs at 5.81 Å (0.2 to 0.8 μB on Ti)", "energy_meV_per_magnetic_atom": 3.8}]}, "structure": {"cell": {"a": 9.237, "b": 5.81, "c": 4.771}, "sites": [["Ti", "2a", 0, 0, 0], ["Ti", "2e", 0.25, 0, 0.3985], ["Ti", "2f", 0.25, 0.5, 0.4107], ["Pd", "4h", 0, 0.2429, 0.5], ["Pd", "4k", 0.25, 0.2423, 0.8845], ["In", "2b", 0, 0.5, 0]], "relaxed_in": "r²SCAN", "starting_structure": "a calculated one from the Alexandria database"}, "ground_state": {"method": "r²SCAN", "program": "dft", "energy_above_hull_meV_per_atom": 38}, "notes_on_the_results": {"notes": ["By their coarse meshes of k-points, the list's energies can be several meV off.", "The magnetic order is undecided, since the lowest states are too close to rank with confidence. One of them has opposed spins and no net moment, and the values are for another.", "This is the lowest state found from 35 collinear starts. The list's distances and energies, per Ti, are from rougher runs with fewer k-points, on the structure relaxed from parallel spins. With the two compared states relaxed and with the full k-points, the best other state lies 0.6 meV per Ti higher. The list leaves out further states, from +3.9 up."]}}